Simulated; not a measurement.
{"formula": "HgCd3F8", "space_group": "Pm-3m", "property": "orbital make-up of the electronic states", "method": {"name": "r²SCAN, with Löwdin's projections of the states", "program": "our DFT code", "known_error": "In our tests on 61 crystals, our DFT code and VASP agreed within 0.05 eV on a centre and 1 point on a share nine times in ten, but another choice of orbitals often changes a share by 10 to 60% of itself, and typically moves a centre by 0.1 eV, or by 0.3 for an early metal's d and 0.7 for a metal's p."}, "notes": ["Our DFT code projects the states on free atoms' orbitals, made orthogonal by Löwdin's method, and our own script averages over energy, so counts and shares are approximate.", "A shell's centre is the mean energy of the middle 80% of its filled states, over all its element's atoms, and its marks are the means around their 10% and 90% points. Its count includes its share of the bonds, so a formally empty shell has one too.", "What a shell has below the lowest energy that is counted, as in the 2s bands of N, O and F, is left out, so its count can be short.", "In our tests against measurement (in arXiv:1505.05245 and arXiv:2007.11150), r²SCAN put the d states of Zn and Cd 1.6 to 3.2 eV too high.", "Energies are from the valence-band top, and states are counted down to −12 eV, or −17 for Hg 5d and Cd 4d. A shell may have gaps between its marks, so its centre is a mean and needn't be a level. Weight in a distant band can pull a mark far out, and the centre too.", "The shares of the highest filled and the lowest empty state are means over any states that are degenerate with them. Those within 0.3 eV can differ, since a flatter band nearby can outweigh that state.", "These states are calculated without spin–orbit coupling, which would split Hg 5d.", "The remaining notes are on the crystal's structure and ground state.", "The gap of a halide in r²SCAN is typically 25 to 35% too narrow, by our tests.", "With spin–orbit coupling a gap in r²SCAN is usually too narrow, so it needn't be nearer the real one than the gap without."], "caution": "Some of these results are doubtful; see the notes after them.", "values": {"filled_shells": {"Hg 5d": {"electrons_per_atom": 9.9, "centre_eV": -3.15, "lower_mark_eV": -4.3, "upper_mark_eV": -0.4}, "Cd 4d": {"electrons_per_atom": 10.0, "centre_eV": -4.96, "lower_mark_eV": -5.6, "upper_mark_eV": -2.7}, "F 2p": {"electrons_per_atom": 5.8, "centre_eV": -2.02, "lower_mark_eV": -4.6, "upper_mark_eV": -0.5}}, "shares_within_0.3_eV_of_the_valence_band_top_percent": {"F 2p": 72, "Hg 5d": 25, "Cd 4d": 2, "the rest": 1}, "shares_within_0.3_eV_of_the_conduction_band_bottom_percent": {"F 2p": 6, "the rest": 94}, "shares_of_the_highest_filled_state_percent": {"F 2p": 76, "Hg 5d": 24}, "shares_of_the_lowest_empty_state_percent": {"F 2p": 2, "the rest": 98}}, "structure": {"cell": {"a": 5.429}, "sites": [["Hg", "1a", 0, 0, 0], ["Cd", "3c", 0, 0.5, 0.5], ["F", "8g", 0.2539, 0.2539, 0.2539]], "relaxed_in": "r²SCAN", "starting_structure": "a calculated one from the Alexandria database"}, "ground_state": {"method": "r²SCAN", "program": "our DFT code", "energy_above_hull_meV_per_atom": 2, "magnetic_order": "none"}, "notes_on_the_results": {"notes": ["The rest of the states lies in shells that aren't named, such as most elements' outer s, or in no orbital, as between the atoms. At the conduction-band bottom it is so large that the named shells are a poor description. Most metals' empty p shells aren't projected on, so their neighbours' counts and shares take in part of that weight."]}, "run_times": {"this_property": ["Our DFT code, r²SCAN single point with density of states (12 atoms, 5×5×5 k-mesh, 10×10×10 k-mesh for the density of states): 3 s on 16 vCPUs (AMD EPYC)."]}}